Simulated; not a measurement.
{"material": "4 layers of GaSe, stacked as AbbA CaaC AccA CaaC", "series": ["4 layers of GaSe: the stacking changes"], "method": "Plane-wave PAW DFT in VASP, with static nuclei and a dipole correction, for a free-standing stack. It's relaxed in r²SCAN+rVV10 at 480 eV and 12×12 k-points, and again in each of rev-vdW-DF2, optB86b-vdW and LDA, on that method's own lattice. The lattice is the lone layer's. HSE06-D3(BJ) gives single points on the r²SCAN+rVV10 structures, at 350 eV and 6×6 k-points. Levels are generalised Kohn–Sham ones, on the mesh and the lines of symmetry, or for HSE06 on its mesh and at the main method's edges and valleys. Spin–orbit coupling is left out unless it's named, and starts with spin were tried in r²SCAN+rVV10. Each layer's type of structure is assumed, and it may never have been made in that form. The stacking is chosen, and keeps its threefold symmetry. It needn't be the lowest. The FFT grids are set by hand, so that compared runs share them, and VASP warns wherever one is under its accurate size.", "definitions": "A stacking's letters are its planes' sites from the bottom, with capitals for the anions and a space between layers. Two layers are parallel if the sites run the same way from the first plane of each to its second. The binding energy is against the layers alone on the same lattice, per area of one interface, and a spacing is between the facing planes of atoms. The potential's step is the electrostatic potential in the vacuum above less that below, and so is positive where the dipole points up. An electron's vacuum level is that much higher below than above. The polarisation is the dipole per area, which is ε₀ times the step. The moved electrons are those that cross the middle of a gap as the layers are put together.", "known_errors": ["Against measurements, r²SCAN+rVV10's mean absolute error, as a share of their mean, is 16% for the steps of BN's and four dichalcogenides' parallel stacks of 2 to 6 layers (chiefly Wang et al., arXiv:2108.07659, and Cao et al., arXiv:2407.20303; 14 values, mostly too low; 18% in changes between like cases, with 13 of 16 the right way; mark met); 0.3% for hexagonal layers' lattice constants, against their bulk crystals' (11 values, mostly too high; 2.2% in changes between like cases, with 53 of 53 the right way; mark met); 1.6% for the distances between layers' middles, against their bulk crystals' (13 values, mostly too high; 3.4% in changes between like cases, with 67 of 67 the right way; mark met). The marks are our own, and were set beforehand.", "r²SCAN+rVV10's steps are 10% off measured ones in bilayers and 20% in thicker stacks, for BN and dichalcogenides. It puts MoS₂'s above those of WS₂, MoSe₂ and WSe₂, where the one study of all four puts it lowest.", "The LDA has no long-range dispersion. Its binding energies in an early sample of bilayers differ from r²SCAN+rVV10's by 34% (144 cases, mostly below, and 50% at worst).", "Band edges and gaps weren't checked against measurements. These methods' gaps, HSE06's included, are usually under a free layer's quasiparticle gap."], "layers": [{"layer": "GaSe", "structure": "of GaSe's type", "r²SCAN+rVV10": {"own_lattice_constant_A": 3.751, "strain_percent": 0.0, "size_of_its_own_step_V": 0.0}}], "each_layer_against_the_one_below": ["parallel", "antiparallel", "antiparallel"], "lattice_constant_A": {"r²SCAN+rVV10": 3.751, "rev-vdW-DF2": 3.783, "optB86b-vdW": 3.773, "LDA": 3.706}, "binding_energy_meV_per_A2": {"r²SCAN+rVV10": 15.03, "LDA": 8.82}, "spacings_from_the_bottom_A": {"r²SCAN+rVV10": [3.302, 3.322, 3.322], "rev-vdW-DF2": [3.205, 3.246, 3.255], "optB86b-vdW": [3.207, 3.241, 3.249], "LDA": [3.097, 3.143, 3.144]}, "potential's_step_mV": {"r²SCAN+rVV10": 16.5, "rev-vdW-DF2": 24.6, "optB86b-vdW": 24.2, "LDA": 30.1, "HSE06-D3(BJ)": 14.3}, "methods_agree_on_its_sign": "yes", "polarisation_pC_per_m": {"r²SCAN+rVV10": 0.146, "rev-vdW-DF2": 0.218, "optB86b-vdW": 0.214, "LDA": 0.267, "HSE06-D3(BJ)": 0.127}, "rise_of_the_mean_potential_at_the_atoms_from_each_layer_to_the_next_mV": {"r²SCAN+rVV10": [25.8, 0.2, -7.9], "rev-vdW-DF2": [37.4, -1.8, -11.9], "rev-vdW-DF2 with spin–orbit coupling": [37.4, -1.7, -12.1], "optB86b-vdW": [35.9, -1.2, -11.2], "LDA": [42.1, -1.0, -10.3], "HSE06": [24.1, 0.2, -8.8]}, "electrons_moved_up_across_each_gap_1e12_per_cm2": {"r²SCAN+rVV10": [-0.72, 0.0, 0.06]}, "gap_eV": {"r²SCAN+rVV10": 1.722, "rev-vdW-DF2": 1.043, "rev-vdW-DF2 with spin–orbit coupling": 1.024, "optB86b-vdW": 1.128, "LDA": 1.215, "HSE06": 2.134}, "valence_and_conduction_edges_against_the_vacuum_above_eV": {"r²SCAN+rVV10": [-5.497, -3.775], "rev-vdW-DF2": [-5.438, -4.395], "rev-vdW-DF2 with spin–orbit coupling": [-5.414, -4.39], "optB86b-vdW": [-5.405, -4.277], "LDA": [-5.343, -4.129], "HSE06": [-5.733, -3.599]}, "their_places": {"r²SCAN+rVV10": ["0.07 of the way from Γ to K, with 15%, 36%, 35% and 14% on the layers from the bottom", "Γ, with 18%, 31%, 31% and 20% on the layers from the bottom"], "rev-vdW-DF2 with spin–orbit coupling": ["0.11 of the way from Γ to K, with 17%, 36%, 33% and 13% on the layers from the bottom", "Γ, with 21%, 29%, 29% and 22% on the layers from the bottom"], "HSE06": ["0.08 of the way from Γ to M, with 15%, 37%, 35% and 13% on the layers from the bottom", "Γ, with 18%, 31%, 32% and 20% on the layers from the bottom"]}, "r²SCAN+rVV10_structure": {"cell_A": [[3.2484, -1.8754, 0.0], [3.2484, 1.8754, 0.0], [0.0, 0.0, 43.0]], "fractional_positions": {"Se": "0.0000 0.0000 0.1632; 0.0000 0.0000 0.2738; 0.6667 0.6667 0.3506; 0.6667 0.6667 0.4613; 0.0000 0.0000 0.5385; 0.0000 0.0000 0.6492; 0.6667 0.6667 0.7264; 0.6667 0.6667 0.8371", "Ga": "0.3333 0.3333 0.1902; 0.3333 0.3333 0.2468; 0.0000 0.0000 0.3777; 0.0000 0.0000 0.4342; 0.6667 0.6667 0.5656; 0.6667 0.6667 0.6221; 0.0000 0.0000 0.7534; 0.0000 0.0000 0.8100"}}, "run_times": ["r²SCAN+rVV10 relaxation in VASP, 2 runs (4 atoms): 342 to 407 s each on 8 vCPUs (AMD EPYC).", "r²SCAN+rVV10 relaxation in VASP (16 atoms): 1,781 s on 32 vCPUs (AMD EPYC).", "r²SCAN+rVV10 relaxation in VASP (4 atoms): 218 s on 16 vCPUs (AMD EPYC).", "r²SCAN+rVV10 single point and bands in VASP (16 atoms): 869 s on 32 vCPUs (Intel Xeon).", "rev-vdW-DF2 relaxation in VASP, 2 runs (4 atoms): 113 to 240 s each on 8 vCPUs (Intel Xeon).", "rev-vdW-DF2 relaxation in VASP (16 atoms): 1,153 s on 16 vCPUs (AMD EPYC).", "rev-vdW-DF2 single point and bands in VASP (16 atoms): 545 s on 32 vCPUs (AMD EPYC).", "rev-vdW-DF2 single point and bands with spin–orbit coupling in VASP (16 atoms): 2,881 s on 32 vCPUs (AMD EPYC).", "optB86b-vdW relaxation in VASP, 2 runs (4 atoms): 100 to 213 s each on 8 vCPUs (AMD EPYC, Intel Xeon).", "optB86b-vdW relaxation in VASP (16 atoms): 722 s on 16 vCPUs (AMD EPYC).", "optB86b-vdW single point and bands in VASP (16 atoms): 372 s on 32 vCPUs (AMD EPYC).", "LDA relaxation in VASP, 2 runs (4 atoms): 64 to 106 s each on 8 vCPUs (AMD EPYC, Intel Xeon).", "LDA relaxation in VASP (16 atoms): 1,196 s on 16 vCPUs (AMD EPYC).", "LDA single point and bands in VASP (16 atoms): 395 s on 32 vCPUs (AMD EPYC).", "r²SCAN+rVV10 single points with spin in VASP (16 atoms): 1,384 s on 32 vCPUs (AMD EPYC).", "r²SCAN+rVV10 single points of the layers, together and alone, in VASP (16 atoms): 1,066 s on 32 vCPUs (AMD EPYC).", "HSE06-D3(BJ) single point in VASP (16 atoms): 1,331 s on 32 vCPUs (AMD EPYC)."]}